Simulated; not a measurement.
{"formula": "Cu2(AsO4)Cl", "space_group": "P2_1/m", "property": "Bader charges", "method": {"name": "r²SCAN+U (U = 3 eV on Cu), with Bader's analysis of the density", "program": "our DFT code", "known_error": "In our tests on over 100 crystals, our DFT code's and VASP's mean charges of an element differed by 0.01 e in the median, and by about 0.3 e at most, in perchlorates, where our DFT code's match a calculation with all the electrons."}, "notes": ["Sites are numbered by element in the order of the structure's list, and are given only where an element's atoms differ by 0.05 e or more.", "A Bader charge is not an oxidation state: in a salt it's usually smaller, and in an alloy it also counts how the atoms share the space.", "Our own script averages the atoms' charges, and gives any maximum of the density on a bond between two like atoms of a non-metal or metalloid to those atoms.", "The remaining notes are on the crystal's structure and ground state.", "In our tests on ten oxides and oxychlorides of divalent Cu, the gap in r²SCAN with a U missed measured ones by 0.4 eV on average, and was from 1.0 too narrow to 0.4 too wide.", "r²SCAN+U can choose the wrong magnetic order, or give one to a crystal that really has none."], "values": {"mean_charges_e": {"Cu": 1.25, "As": 2.84, "O": -1.19, "Cl": -0.58}, "charges_of_unlike_sites_e": {"Cu1": 1.22, "Cu2": 1.28}, "mean_basin_volumes_Å3": {"Cu": 9.7, "As": 7.7, "O": 14.7, "Cl": 25.2}}, "structure": {"cell": {"a": 5.211, "b": 6.719, "c": 6.409, "beta": 93.22}, "sites": [["Cu", "2a", 0, 0, 0], ["Cu", "2e", 0.3827, 0.25, 0.2427], ["As", "2e", 0.5327, 0.25, 0.7576], ["O", "2e", 0.3055, 0.25, 0.9408], ["O", "2e", 0.36, 0.25, 0.5341], ["O", "4f", 0.2721, 0.5468, 0.213], ["Cl", "2e", 0.848, 0.25, 0.2304]], "relaxed_in": "r²SCAN+U (U = 3 eV on Cu)", "starting_structure": "a calculated one from the Materials Project"}, "ground_state": {"method": "r²SCAN+U", "program": "our DFT code", "energy_above_hull_meV_per_atom": 32, "magnetic_order": "antiferromagnetic"}, "run_times": {"this_property": ["Our DFT code, r²SCAN+U single point with Bader charges (32 atoms, 84 k-points, spin-polarised): 60 s on 16 vCPUs (AMD EPYC)."]}}